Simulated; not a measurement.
{"series": "Ions by the loss of H from ZrH₃₋ₙFₙ, in the gas", "what_changes": "the number of H ligands that F replaces, n", "about": "These values are gathered from the members' own records, and the series may have further members that aren't given here. A pair of members is compared in the methods that have both. The methods disagree on it if two put it in opposite orders, each by more than any stated margin, and it's otherwise too close to tell if one is within that margin. Signs are counted likewise. A percentage is null where the mean size is within the margin. Agreement between methods doesn't show that they're right.", "quantities": [{"quantity": "the threshold at 0 K of dissociative attachment, with the electron on what is lost, in eV", "methods_and_checks": ["A threshold is the least energy that an electron has to bring for the parts at rest, with no barrier or resonance calculated, and a negative one means that the step gives out energy. Single points in PySCF, in a triple-zeta basis with diffuse functions (quadruple zeta for CCSD(T)), on ωB97X-D3(BJ) structures, with a shared spin–orbit shift and, unless the value is vertical, zero-point energy. A member may never have been made. Each ion has the lowest form that any start reached. Other isomers weren't searched for, and may lie lower. Thresholds of attachment aren't checked against measurements."], "members": [{"member": "e⁻ + ZrH3 → ZrH2 + H⁻", "ωB97M-V": 2.36, "PBE0-D3(BJ)": 2.36, "r²SCAN-D4": 2.29, "B2GP-PLYP-D3(BJ)": 2.54, "CCSD(T)": 2.43}, {"member": "e⁻ + ZrH2F → ZrHF + H⁻", "ωB97M-V": 2.42, "PBE0-D3(BJ)": 2.43, "r²SCAN-D4": 2.37, "B2GP-PLYP-D3(BJ)": 2.61, "CCSD(T)": 2.48}, {"member": "e⁻ + ZrHF2 → ZrF2 + H⁻", "note": "The singlet of ZrF2 lies too close to its triplet to be sure of its spin.", "ωB97M-V": 2.5, "PBE0-D3(BJ)": 2.5, "r²SCAN-D4": 2.44, "B2GP-PLYP-D3(BJ)": 2.66, "CCSD(T)": 2.53}], "agreement": {"margin": 0.05, "all methods": {"on_each_member's_sign": {"agree": 3, "disagree": 0}, "on_each_pair's_order": {"agree": 1, "disagree": 0, "too_close_to_tell": 2}}, "PBE0-D3(BJ) against ωB97M-V": {"on_each_member's_sign": {"agree": 3, "disagree": 0}, "on_each_pair's_order": {"agree": 3, "disagree": 0}, "mean_difference": 0.00333, "mean_absolute_difference_as_percent_of_the_mean_size": 0.1, "mean_absolute_difference_in_changes_between_members_as_percent_of_their_mean_size": 7.1}, "r²SCAN-D4 against ωB97M-V": {"on_each_member's_sign": {"agree": 3, "disagree": 0}, "on_each_pair's_order": {"agree": 3, "disagree": 0}, "mean_difference": -0.06, "mean_absolute_difference_as_percent_of_the_mean_size": 2.5, "mean_absolute_difference_in_changes_between_members_as_percent_of_their_mean_size": 14.3}, "B2GP-PLYP-D3(BJ) against ωB97M-V": {"on_each_member's_sign": {"agree": 3, "disagree": 0}, "on_each_pair's_order": {"agree": 2, "disagree": 0, "too_close_to_tell": 1}, "mean_difference": 0.177, "mean_absolute_difference_as_percent_of_the_mean_size": 7.3, "mean_absolute_difference_in_changes_between_members_as_percent_of_their_mean_size": 21.4}, "CCSD(T) against ωB97M-V": {"on_each_member's_sign": {"agree": 3, "disagree": 0}, "on_each_pair's_order": {"agree": 1, "disagree": 0, "too_close_to_tell": 2}, "mean_difference": 0.0533, "mean_absolute_difference_as_percent_of_the_mean_size": 2.2, "mean_absolute_difference_in_changes_between_members_as_percent_of_their_mean_size": 28.6}}}, {"quantity": "the threshold at 0 K of dissociative ionisation, in eV", "methods_and_checks": ["A threshold is the least energy that an electron has to bring for the parts at rest, with no barrier or resonance calculated, and a negative one means that the step gives out energy. Single points in PySCF, in a triple-zeta basis with diffuse functions (quadruple zeta for CCSD(T)), on ωB97X-D3(BJ) structures, with a shared spin–orbit shift and, unless the value is vertical, zero-point energy. A member may never have been made. Each ion has the lowest form that any start reached. Other isomers weren't searched for, and may lie lower. The check that follows covers only the members that are marked as within it. On 16 measured thresholds of dissociative ionisation (of halomethanes, three hydrides and three carbonyls), ωB97M-V is off by a mean of 0.25 eV (2.1%), which passes the limit of 3% that was set beforehand, as do its trends."], "members": [{"member": "e⁻ + ZrH3 → ZrH2⁺ + H + 2 e⁻", "ωB97M-V": 9.99, "PBE0-D3(BJ)": 9.98, "r²SCAN-D4": 10.12, "B2GP-PLYP-D3(BJ)": 10.01, "CCSD(T)": 10.12}, {"member": "e⁻ + ZrH2F → ZrHF⁺ + H + 2 e⁻", "ωB97M-V": 10.12, "PBE0-D3(BJ)": 10.09, "r²SCAN-D4": 10.18, "B2GP-PLYP-D3(BJ)": 10.14, "CCSD(T)": 10.24}], "agreement": {"margin": 0.05, "all methods": {"on_each_member's_sign": {"agree": 2, "disagree": 0}, "on_each_pair's_order": {"agree": 1, "disagree": 0}}, "PBE0-D3(BJ) against ωB97M-V": {"on_each_member's_sign": {"agree": 2, "disagree": 0}, "on_each_pair's_order": {"agree": 1, "disagree": 0}, "mean_difference": -0.02, "mean_absolute_difference_as_percent_of_the_mean_size": 0.2, "mean_absolute_difference_in_changes_between_members_as_percent_of_their_mean_size": 15.4}, "r²SCAN-D4 against ωB97M-V": {"on_each_member's_sign": {"agree": 2, "disagree": 0}, "on_each_pair's_order": {"agree": 1, "disagree": 0}, "mean_difference": 0.095, "mean_absolute_difference_as_percent_of_the_mean_size": 0.9, "mean_absolute_difference_in_changes_between_members_as_percent_of_their_mean_size": 53.8}, "B2GP-PLYP-D3(BJ) against ωB97M-V": {"on_each_member's_sign": {"agree": 2, "disagree": 0}, "on_each_pair's_order": {"agree": 1, "disagree": 0}, "mean_difference": 0.02, "mean_absolute_difference_as_percent_of_the_mean_size": 0.2, "mean_absolute_difference_in_changes_between_members_as_percent_of_their_mean_size": 0.0}, "CCSD(T) against ωB97M-V": {"on_each_member's_sign": {"agree": 2, "disagree": 0}, "on_each_pair's_order": {"agree": 1, "disagree": 0}, "mean_difference": 0.125, "mean_absolute_difference_as_percent_of_the_mean_size": 1.2, "mean_absolute_difference_in_changes_between_members_as_percent_of_their_mean_size": 7.7}}}, {"quantity": "the threshold at 0 K of dissociative attachment, with the electron on what remains, in eV", "methods_and_checks": ["A threshold is the least energy that an electron has to bring for the parts at rest, with no barrier or resonance calculated, and a negative one means that the step gives out energy. Single points in PySCF, in a triple-zeta basis with diffuse functions (quadruple zeta for CCSD(T)), on ωB97X-D3(BJ) structures, with a shared spin–orbit shift and, unless the value is vertical, zero-point energy. A member may never have been made. Each ion has the lowest form that any start reached. Other isomers weren't searched for, and may lie lower. Thresholds of attachment aren't checked against measurements."], "members": [{"member": "e⁻ + ZrH3 → ZrH2⁻ + H", "note": "In the reference determinant of B2GP-PLYP-D3(BJ), ZrH2⁻ is a mixture of spins (⟨S²⟩ is 1.32, against 0.75 for a pure doublet), which makes B2GP-PLYP-D3(BJ) less sure.", "ωB97M-V": 2.42, "PBE0-D3(BJ)": 2.33, "r²SCAN-D4": 2.34, "B2GP-PLYP-D3(BJ)": 2.47, "CCSD(T)": 2.29}, {"member": "e⁻ + ZrH2F → ZrHF⁻ + H", "note": "In the reference determinant of CCSD(T), ZrHF⁻ is a mixture of spins (⟨S²⟩ is 0.93, against 0.75 for a pure doublet), which makes CCSD(T) and B2GP-PLYP-D3(BJ) less sure.", "ωB97M-V": 2.35, "PBE0-D3(BJ)": 2.26, "r²SCAN-D4": 2.3, "B2GP-PLYP-D3(BJ)": 2.37, "CCSD(T)": 2.22}], "agreement": {"margin": 0.05, "all methods": {"on_each_member's_sign": {"agree": 2, "disagree": 0}, "on_each_pair's_order": {"agree": 0, "disagree": 0, "too_close_to_tell": 1}}, "PBE0-D3(BJ) against ωB97M-V": {"on_each_member's_sign": {"agree": 2, "disagree": 0}, "on_each_pair's_order": {"agree": 1, "disagree": 0}, "mean_difference": -0.09, "mean_absolute_difference_as_percent_of_the_mean_size": 3.8, "mean_absolute_difference_in_changes_between_members_as_percent_of_their_mean_size": 0.0}, "r²SCAN-D4 against ωB97M-V": {"on_each_member's_sign": {"agree": 2, "disagree": 0}, "on_each_pair's_order": {"agree": 0, "disagree": 0, "too_close_to_tell": 1}, "mean_difference": -0.065, "mean_absolute_difference_as_percent_of_the_mean_size": 2.7, "mean_absolute_difference_in_changes_between_members_as_percent_of_their_mean_size": 42.9}, "B2GP-PLYP-D3(BJ) against ωB97M-V": {"on_each_member's_sign": {"agree": 2, "disagree": 0}, "on_each_pair's_order": {"agree": 1, "disagree": 0}, "mean_difference": 0.035, "mean_absolute_difference_as_percent_of_the_mean_size": 1.5, "mean_absolute_difference_in_changes_between_members_as_percent_of_their_mean_size": 42.9}, "CCSD(T) against ωB97M-V": {"on_each_member's_sign": {"agree": 2, "disagree": 0}, "on_each_pair's_order": {"agree": 1, "disagree": 0}, "mean_difference": -0.13, "mean_absolute_difference_as_percent_of_the_mean_size": 5.5, "mean_absolute_difference_in_changes_between_members_as_percent_of_their_mean_size": 0.0}}}]}